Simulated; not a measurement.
{"molecule": "TiCp(NH2)3", "what": "How triamido(cyclopentadienyl)titanium ionises, takes up an electron and breaks into ions, in the gas", "formula": "C5H11N3Ti", "ligands": {"Cp": "cyclopentadienyl", "NH2": "amido"}, "about": "Each species is calculated as one molecule in vacuum, in its lowest form found. Molecules are chosen to fill series, and some have never been made.", "series": ["The ions of MCp(NH2)3, in the gas", "The ions of Ti(NH2)3X, in the gas", "The ions of TiCpX3, in the gas", "The ions of TiCp(NH2)ₙ, in the gas", "Ions by the loss of Cp from MCp(NH2)3, in the gas", "Ions by the loss of X from Ti(NH2)3X, in the gas", "Ions by the loss of Cp from TiCpX3, in the gas", "Ions by the loss of Cp from TiCp(NH2)ₙ, in the gas", "Ions by the loss of NH2 from MCp(NH2)3, in the gas", "Ions by the loss of NH2 from Ti(NH2)3X, in the gas", "Ions by the loss of X from TiCpX3, in the gas", "Ions by the loss of NH2 from TiCp(NH2)ₙ, in the gas"], "method": {"program": "PySCF 2.15.1, with density fitting. Our own code converges most of its orbitals, by direct minimisation, moves the atoms, and does some of its sums in a faster order.", "structures": "Relaxed in ωB97X-D3(BJ) and def2-TZVP (def2-SVP on C and H past 12 atoms), with core potentials beyond Kr, and with diffuse s and p functions for an anion. Differences of its forces gave the harmonic vibrations. Hirshfeld's charges and spins rest on spherical, spin-restricted Hartree–Fock atoms in their ground configurations, with fractional fillings.", "search": "A neutral's shapes, conformers and spins were searched with the learned potential OrbMol-v2, and then with DFT. Each ion was relaxed in its likely spins, first in def2-SVP, from the neutral's structure, from forms that the potential proposed and, with up to 8 atoms, from stretched and bent ones. It's the lowest form that any start reached, even if its bonds changed. Other isomers weren't searched for, and may lie lower. For TiCp(NH2)3⁺, a low form with other bonds that the search had passed over was then tried in ωB97M-V. Whatever its spin, such a further form is given only if, with the shared terms, it's over 0.05 eV below the first in ωB97M-V, and below it in another functional too.", "energies": "Differences of single points on those structures, with all electrons and scalar relativity (X2C), in x2c-TZVPPall with diffuse s, p and d functions (on H, x2c-TZVPall with a diffuse s). Each electronic state is the lowest found in ωB97X-D3(BJ), and the other methods start from it. Open shells are unrestricted, and so is a singlet where that was found to lower it. The main method is ωB97M-V, whose VV10 term is added after convergence, and B2GP-PLYP is a double hybrid. Each species has the spin that is lowest in ωB97M-V, unless all three other functionals put another lower. PBE0, and r²SCAN more so, tend to spread a hole or an extra electron too widely, which makes such ions too stable. An anion counts only if it holds its electron, in ωB97M-V and at its own structure, since the energy of one that doesn't depends on the basis.", "shared_terms": "Every method's value includes the same spin–orbit shift, from two-component X2C with Boettger's screening, in a split-valence basis, with 30% exact and 70% non-collinear Slater exchange, whose spin part is scaled where a transition metal's spin would otherwise change. In tests that scaling itself lowered a state by up to 0.14 eV (2% of an ionisation energy), and which states had it isn't recorded. The shift can also miss much of a degenerate level's lowering, which matters most in small radicals of heavy metals. Adiabatic values and thresholds are for 0 K, with the same unscaled zero-point energies. Vertical ones have none. An affinity is positive where the anion lies below the neutral.", "neutrals_whose_search_was_refined_in_PBE0-D3(BJ)_in_dft": ["TiCp(NH2)3", "Ti(NH2)3", "Cp", "TiCp(NH2)2", "NH2"]}, "checks_against_measurements": ["On 24 measured vertical ionisation energies of transition metals' compounds (d⁰ and d¹⁰ halides and oxides, metallocenes and two carbonyls), ωB97M-V is off by a mean of 0.22 eV (2.3%), which passes the limit of 5% that was set beforehand, as do its trends. It had no case like this one, so this counts as unchecked.", "On 23 measured adiabatic ionisation energies of transition metals' compounds (small oxides, carbonyls, Cp compounds and three monofluorides), ωB97M-V is off by a mean of 0.22 eV (2.9%), which passes the limit of 5% that was set beforehand, as do its trends. It had no case like this one, so this counts as unchecked.", "On 36 measured adiabatic electron affinities of transition metals' compounds (mostly oxides and carbonyls, with only two halides), ωB97M-V is off by a mean of 0.20 eV (9.8%), which passes the limit of 12% that was set beforehand, as do its trends. It had no case like this one, so this counts as unchecked.", "On 14 measured vertical detachment energies (two thirds of them of metal halides' closed-shell anions), ωB97M-V is off by a mean of 0.13 eV (2.7%), but that is too few to judge. It gave no value for 1 more. Its mean signed error is -2.0%, and its largest is 0.22 eV. Its differences between related molecules are 17% off, and 5 of the 5 that are clearly not zero have the right sign. The other methods' mean errors are PBE0-D3(BJ) 11.1% on 14, r²SCAN-D4 15.0% on 14, B2GP-PLYP-D3(BJ) 5.4% on 14, CCSD(T) 1.2% on 14.", "On 16 measured thresholds of dissociative ionisation (of halomethanes, three hydrides and three carbonyls), ωB97M-V is off by a mean of 0.25 eV (2.1%), which passes the limit of 3% that was set beforehand, as do its trends. It had no case like this one, so this counts as unchecked.", "Vertical affinities and the other thresholds have no check of their own."], "check_of_the_search": "120 of these molecules, of up to 25 atoms, were drawn at random and calculated again from other starts, with twice the search. Of 63 main-group ones, 59 kept their ionisation energies and adiabatic affinity within 0.05 eV (about 0.5% of an ionisation energy), and in 1 a value changed by over 0.2 eV or only one search found the ion. Of 57 with a transition metal, 54 kept their ionisation energies and adiabatic affinity within 0.05 eV (about 0.5% of an ionisation energy), and in none a value changed by over 0.2 eV or only one search found the ion.", "check_in_a_second_code": "Psi4 1.11 repeated ωB97M-V's single points for 56 small molecules drawn at random, from its own first guess and with no search for the electronic state. Of 99 adiabatic ionisation energies and affinities, 88 agree within 0.02 eV (about 0.2% of an ionisation energy, or 1% of an affinity), and 9 differ by over 0.1 eV. In 8 of those Psi4's total energies are the higher, as they would be if it stopped in a higher state. The median difference is 0.3 meV. ", "doubts": ["For 53 smaller compounds of Ti(IV), ωB97M-V's adiabatic affinities were a median 0.24 eV (14%) above CCSD(T)'s, its covalent bond energies 0.31 eV (8%) below, and its thresholds of attachment 0.37 eV (15%) below. The double hybrid's medians were within about 0.1 eV.", "Some of these results are doubtful; see the notes after them."], "ionisation": {"vertical_ionisation_energy": {"eV": {"ωB97M-V": 8.38, "PBE0-D3(BJ)": 8.06, "r²SCAN-D4": 7.9, "B2GP-PLYP-D3(BJ)": 8.31}, "agreement": "They agree on its sign, and span 0.48 eV (6% of ωB97M-V's).", "of_which_eV": {"spin–orbit": 0.0}}, "adiabatic_ionisation_energy": {"the_ion_is": "rearranged", "eV": {"ωB97M-V": 7.62, "PBE0-D3(BJ)": 7.57, "r²SCAN-D4": 7.76, "B2GP-PLYP-D3(BJ)": 8.06}, "agreement": "They agree on its sign, and span 0.49 eV (6% of ωB97M-V's).", "of_which_eV": {"zero-point": 0.08, "spin–orbit": 0.0}}, "the_ion's_relaxation_from_the_neutral's_structure_in_ωB97M-V_eV": -0.84, "the_orbital_that_is_emptied_in_ωB97M-V": {"percent_on": {"N 2p": 65, "C 2p": 22, "Ti 3d": 10}, "rms_radius_Å": 2.1, "without_that_electron_it_is_a": "doublet"}, "notes": ["TiCp(NH2)3⁺ has 1 new C–N contact at a bonding distance (1.49 Å).", "A spectrum is unlikely to show the adiabatic value, since that form is so unlike the neutral, and a barrier may lie between them.", "In ωB97M-V a doublet form of TiCp(NH2)3⁺ with the neutral's bonds lies equally low at 0 K, and gives an ionisation energy of 7.63 eV."]}, "attachment": {"adiabatic_electron_affinity": {"eV": {"ωB97M-V": 0.45, "PBE0-D3(BJ)": 0.25, "r²SCAN-D4": 0.07, "B2GP-PLYP-D3(BJ)": 0.1}, "agreement": "They agree on its sign, and span 0.38 eV (84% of ωB97M-V's).", "of_which_eV": {"zero-point": 0.16, "spin–orbit": 0.0}}, "anion's_vertical_detachment_energy": {"eV": {"ωB97M-V": 0.98, "PBE0-D3(BJ)": 0.78, "r²SCAN-D4": 0.53, "B2GP-PLYP-D3(BJ)": 0.6}, "agreement": "They agree on its sign, and span 0.45 eV (46% of ωB97M-V's).", "of_which_eV": {"spin–orbit": 0.0}}, "the_extra_electron's_orbital_in_the_relaxed_anion_in_ωB97M-V": {"percent_on": {"Ti 3d": 86, "H 1s": 5, "beyond the free atoms' filled and partly filled shells": 5}, "rms_radius_Å": 1.2, "without_that_electron_it_is_a": "singlet"}, "notes": ["At the neutral's structure, TiCp(NH2)3⁻ isn't bound in these calculations, so no vertical affinity is given."]}, "breaking": {"a_threshold_is": "The least energy that an electron has to bring, for two parts at rest in their lowest forms. An ion can appear later than that, since no barrier or rate of breaking is calculated, and attachment happens only at the molecule's resonances, which aren't calculated either. A negative threshold means that the step gives out energy. To break a bond into neutrals or an ion pair, an electron usually has to excite the molecule first, which can take several eV more than the energy given. Only the breaks that are listed were calculated, and another, such as one within a ligand or the loss of H2 or HX, may need less.", "breaks": [{"parts": [{"species": "Ti(NH2)3", "name": "triamidotitanium", "spins": {"Ti(NH2)3": "doublet", "Ti(NH2)3⁺": "singlet", "Ti(NH2)3⁻": "singlet"}, "in_ωB97M-V_eV": {"adiabatic ionisation energy": 6.49, "adiabatic electron affinity": -0.14}}, {"species": "Cp", "name": "cyclopentadienyl radical", "spins": {"Cp": "doublet", "Cp⁺": "triplet", "Cp⁻": "singlet"}, "in_ωB97M-V_eV": {"adiabatic ionisation energy": 8.32, "adiabatic electron affinity": 1.78}}], "thresholds": [{"bond dissociation energy at 0 K": "TiCp(NH2)3 → Ti(NH2)3 + Cp", "eV": {"ωB97M-V": 3.15, "PBE0-D3(BJ)": 3.2, "r²SCAN-D4": 3.32, "B2GP-PLYP-D3(BJ)": 3.58}, "agreement": "They agree on its sign, and span 0.43 eV (14% of ωB97M-V's).", "of_which_eV": {"zero-point": -0.29, "spin–orbit": 0.0}}, {"dissociative ionisation": "e⁻ + TiCp(NH2)3 → Ti(NH2)3⁺ + Cp + 2 e⁻", "eV": {"ωB97M-V": 9.64, "PBE0-D3(BJ)": 9.57, "r²SCAN-D4": 9.51, "B2GP-PLYP-D3(BJ)": 9.84}, "agreement": "They agree on its sign, and span 0.33 eV (3% of ωB97M-V's).", "of_which_eV": {"zero-point": -0.2, "spin–orbit": 0.0}, "dissociation_energy_of_TiCp(NH2)3⁺_into_these_in_ωB97M-V_eV": 2.01}, {"dissociative ionisation": "e⁻ + TiCp(NH2)3 → Ti(NH2)3 + Cp⁺ + 2 e⁻", "eV": {"ωB97M-V": 11.47, "PBE0-D3(BJ)": 11.45, "r²SCAN-D4": 11.52, "B2GP-PLYP-D3(BJ)": 11.76}, "agreement": "They agree on its sign, and span 0.31 eV (3% of ωB97M-V's).", "of_which_eV": {"zero-point": -0.21, "spin–orbit": 0.0}, "dissociation_energy_of_TiCp(NH2)3⁺_into_these_in_ωB97M-V_eV": 3.84}, {"dissociative attachment": "e⁻ + TiCp(NH2)3 → Ti(NH2)3⁻ + Cp", "eV": {"ωB97M-V": 3.29, "PBE0-D3(BJ)": 3.42, "r²SCAN-D4": 3.47, "B2GP-PLYP-D3(BJ)": 3.8}, "agreement": "They agree on its sign, and span 0.51 eV (16% of ωB97M-V's).", "of_which_eV": {"zero-point": -0.36, "spin–orbit": 0.0}, "dissociation_energy_of_TiCp(NH2)3⁻_into_these_in_ωB97M-V_eV": 3.74}, {"dissociative attachment": "e⁻ + TiCp(NH2)3 → Ti(NH2)3 + Cp⁻", "eV": {"ωB97M-V": 1.37, "PBE0-D3(BJ)": 1.47, "r²SCAN-D4": 1.64, "B2GP-PLYP-D3(BJ)": 1.74}, "agreement": "They agree on its sign, and span 0.37 eV (27% of ωB97M-V's).", "of_which_eV": {"zero-point": -0.28, "spin–orbit": 0.0}, "dissociation_energy_of_TiCp(NH2)3⁻_into_these_in_ωB97M-V_eV": 1.82}, {"ion pair": "e⁻ + TiCp(NH2)3 → Ti(NH2)3⁺ + Cp⁻ + e⁻", "eV": {"ωB97M-V": 7.86, "PBE0-D3(BJ)": 7.84, "r²SCAN-D4": 7.82, "B2GP-PLYP-D3(BJ)": 8.0}, "agreement": "They agree on its sign, and span 0.18 eV (2% of ωB97M-V's).", "of_which_eV": {"zero-point": -0.2, "spin–orbit": 0.0}}]}, {"parts": [{"species": "TiCp(NH2)2", "name": "diamido(cyclopentadienyl)titanium", "spins": {"TiCp(NH2)2": "doublet", "TiCp(NH2)2⁺": "singlet", "TiCp(NH2)2⁻": "triplet"}, "in_ωB97M-V_eV": {"adiabatic ionisation energy": 6.36, "adiabatic electron affinity": 0.0}}, {"species": "NH2", "name": "amino radical", "spins": {"NH2": "doublet", "NH2⁺": "triplet", "NH2⁻": "singlet"}, "in_ωB97M-V_eV": {"adiabatic ionisation energy": 11.11, "adiabatic electron affinity": 0.67}}], "thresholds": [{"bond dissociation energy at 0 K": "TiCp(NH2)3 → TiCp(NH2)2 + NH2", "eV": {"ωB97M-V": 3.01, "PBE0-D3(BJ)": 3.05, "r²SCAN-D4": 3.24, "B2GP-PLYP-D3(BJ)": 3.32}, "agreement": "They agree on its sign, and span 0.31 eV (10% of ωB97M-V's).", "of_which_eV": {"zero-point": -0.23, "spin–orbit": 0.0}}, {"dissociative ionisation": "e⁻ + TiCp(NH2)3 → TiCp(NH2)2⁺ + NH2 + 2 e⁻", "eV": {"ωB97M-V": 9.37, "PBE0-D3(BJ)": 9.28, "r²SCAN-D4": 9.31, "B2GP-PLYP-D3(BJ)": 9.36}, "agreement": "They agree on its sign, and span 0.09 eV (1% of ωB97M-V's).", "of_which_eV": {"zero-point": -0.17, "spin–orbit": 0.0}, "dissociation_energy_of_TiCp(NH2)3⁺_into_these_in_ωB97M-V_eV": 1.75}, {"dissociative ionisation": "e⁻ + TiCp(NH2)3 → TiCp(NH2)2 + NH2⁺ + 2 e⁻", "eV": {"ωB97M-V": 14.11, "PBE0-D3(BJ)": 14.14, "r²SCAN-D4": 14.32, "B2GP-PLYP-D3(BJ)": 14.4}, "agreement": "They agree on its sign, and span 0.29 eV (2% of ωB97M-V's).", "of_which_eV": {"zero-point": -0.29, "spin–orbit": 0.0}, "dissociation_energy_of_TiCp(NH2)3⁺_into_these_in_ωB97M-V_eV": 6.49}, {"dissociative attachment": "e⁻ + TiCp(NH2)3 → TiCp(NH2)2⁻ + NH2", "eV": {"ωB97M-V": 3.0, "PBE0-D3(BJ)": 3.08, "r²SCAN-D4": 3.24, "B2GP-PLYP-D3(BJ)": 3.43}, "agreement": "They agree on its sign, and span 0.43 eV (14% of ωB97M-V's).", "of_which_eV": {"zero-point": -0.32, "spin–orbit": 0.0}, "dissociation_energy_of_TiCp(NH2)3⁻_into_these_in_ωB97M-V_eV": 3.46}, {"dissociative attachment": "e⁻ + TiCp(NH2)3 → TiCp(NH2)2 + NH2⁻", "eV": {"ωB97M-V": 2.34, "PBE0-D3(BJ)": 2.51, "r²SCAN-D4": 2.71, "B2GP-PLYP-D3(BJ)": 2.67}, "agreement": "They agree on its sign, and span 0.37 eV (16% of ωB97M-V's).", "of_which_eV": {"zero-point": -0.24, "spin–orbit": 0.0}, "dissociation_energy_of_TiCp(NH2)3⁻_into_these_in_ωB97M-V_eV": 2.79}, {"ion pair": "e⁻ + TiCp(NH2)3 → TiCp(NH2)2⁺ + NH2⁻ + e⁻", "eV": {"ωB97M-V": 8.7, "PBE0-D3(BJ)": 8.74, "r²SCAN-D4": 8.78, "B2GP-PLYP-D3(BJ)": 8.72}, "agreement": "They agree on its sign, and span 0.08 eV (1% of ωB97M-V's).", "of_which_eV": {"zero-point": -0.18, "spin–orbit": 0.0}}]}], "notes": ["In ωB97M-V the lowest dissociative ionisation here is e⁻ + TiCp(NH2)3 → TiCp(NH2)2⁺ + NH2 + 2 e⁻, at 9.37 eV. It's the lowest in the other methods too.", "In ωB97M-V the lowest dissociative attachment here is e⁻ + TiCp(NH2)3 → Ti(NH2)3 + Cp⁻, at 1.37 eV. It's the lowest in the other methods too."]}, "structures": [{"species": "TiCp(NH2)3", "spin": "singlet", "in_ωB97X-D3(BJ)": {"parts": [{"part": "Ti", "count": 1, "Hirshfeld_charge_e": 0.45}, {"part": "Cp", "count": 1, "distances_Å": {"Ti–C": [2.339, 2.358, 2.358, 2.406, 2.406]}, "Hirshfeld_charge_e": 0.02}, {"part": "NH2", "count": 3, "distances_Å": {"Ti–N": 1.906}, "Hirshfeld_charge_e": -0.16}], "angles_degrees": {"Cp–Ti–N": [111, 126], "N–Ti–N": [97, 113]}, "zero_point_energy_eV": 4.398, "atoms_Å": "Ti 0.000 0.000 0.000; C 0.006 1.719 1.615; C 1.344 1.305 1.400; C 1.692 1.640 0.068; C 0.574 2.275 -0.533; C -0.465 2.323 0.421; H -0.570 1.570 2.527; H 1.976 0.782 2.115; H 2.641 1.418 -0.420; H 0.512 2.625 -1.563; H -1.467 2.717 0.252; N 0.475 -0.348 -1.813; H 0.875 0.256 -2.514; H 0.206 -1.231 -2.229; N -1.861 -0.240 0.340; H -2.561 0.414 0.652; H -2.297 -1.115 0.075; N 0.596 -1.660 0.726; H 1.458 -2.115 0.456; H 0.246 -2.057 1.588"}}, {"species": "TiCp(NH2)3⁺", "spin": "doublet", "⟨S²⟩_in_ωB97M-V": 0.76, "starts_relaxed": {"by the learned potential": 36, "by DFT": 4}, "in_ωB97X-D3(BJ)": {"parts": [{"part": "Ti", "count": 1, "Hirshfeld_charge_e": 0.48, "Hirshfeld_spin": 0.75}, {"part": "Cp", "count": 1, "distances_Å": {"Ti–C": [2.459, 2.46, 2.461, 2.461, 2.542]}, "Hirshfeld_charge_e": 0.5, "Hirshfeld_spin": 0.24}, {"part": "NH2", "count": 1, "distances_Å": {"Ti–N": 2.22}, "Hirshfeld_charge_e": 0.2, "Hirshfeld_spin": 0.03}, {"part": "NH2", "count": 2, "distances_Å": {"Ti–N": 1.878}, "Hirshfeld_charge_e": -0.09, "Hirshfeld_spin": -0.01}], "angles_degrees": {"Cp–Ti–N": [66, 118], "N–Ti–N": [111, 119]}, "zero_point_energy_eV": 4.48, "atoms_Å": "Ti 0.000 0.000 0.000; C 0.996 2.128 0.732; C 2.069 1.128 0.710; C 2.274 0.732 -0.581; C 1.369 1.503 -1.526; C 0.558 2.333 -0.546; H 0.609 2.608 1.633; H 2.595 0.758 1.591; H 3.000 -0.011 -0.919; H 1.917 2.107 -2.273; H -0.241 3.012 -0.852; N 0.430 0.509 -2.118; H -0.300 0.945 -2.674; H 0.903 -0.177 -2.699; N -1.753 0.485 0.468; H -2.207 1.386 0.545; H -2.425 -0.232 0.731; N 0.614 -1.725 0.418; H 1.546 -2.118 0.466; H -0.049 -2.450 0.682"}}, {"species": "TiCp(NH2)3⁻", "spin": "doublet", "⟨S²⟩_in_ωB97M-V": 0.75, "starts_relaxed": {"by the learned potential": 36, "by DFT": 2}, "in_ωB97X-D3(BJ)": {"parts": [{"part": "Ti", "count": 1, "Hirshfeld_charge_e": 0.31, "Hirshfeld_spin": 0.87}, {"part": "Cp", "count": 1, "distances_Å": {"Ti–C": [2.402, 2.458, 2.463, 2.53, 2.533]}, "Hirshfeld_charge_e": -0.36, "Hirshfeld_spin": 0.05}, {"part": "NH2", "count": 2, "distances_Å": {"Ti–N": 2.0}, "Hirshfeld_charge_e": -0.33, "Hirshfeld_spin": 0.04}, {"part": "NH2", "count": 1, "distances_Å": {"Ti–N": 1.998}, "Hirshfeld_charge_e": -0.3, "Hirshfeld_spin": 0.0}], "angles_degrees": {"Cp–Ti–N": [108, 120, 121], "N–Ti–N": [89, 108, 109]}, "zero_point_energy_eV": 4.233, "atoms_Å": "Ti 0.000 0.000 0.000; C 1.379 1.955 -0.215; C 0.755 1.809 -1.483; C -0.625 2.068 -1.317; C -0.855 2.384 0.049; C 0.383 2.321 0.729; H 2.429 1.761 0.008; H 1.247 1.497 -2.405; H -1.390 1.974 -2.089; H -1.827 2.580 0.505; H 0.540 2.465 1.798; N 1.143 -1.352 -0.930; H 1.666 -2.084 -0.463; H 1.301 -1.437 -1.927; N 0.641 -0.712 1.758; H 1.211 -1.543 1.868; H 0.460 -0.328 2.678; N -1.915 -0.506 -0.264; H -2.715 0.081 -0.452; H -2.231 -1.451 -0.087"}}], "notes_on_the_results": {"doubts": ["The methods disagree on the form of TiCp(NH2)3⁺: another is lower in PBE0-D3(BJ), r²SCAN-D4 and B2GP-PLYP-D3(BJ), by up to 0.51 eV.", "The methods disagree on the spin of Ti(NH2)3⁻: the triplet is lower in PBE0-D3(BJ) and B2GP-PLYP-D3(BJ), by up to 0.10 eV. The relaxed Ti(NH2)3⁻ is taken as the singlet in every method.", "In ωB97M-V, Ti(NH2)3⁻ is a mixture of spins (⟨S²⟩ is 0.34, against 0.00 for a pure singlet), and no energy is corrected for that."]}, "run_times": ["ωB97X-D3(BJ) relaxations of a neutral species, with its vibrations, and its single points in four functionals and with spin–orbit coupling, and its ions at that structure, its Hartree–Fock orbitals and its dipole in small fields, in PySCF, 2 runs (17 to 20 atoms): 1,549 to 1,742 s each on 8 vCPUs (AMD EPYC).", "search over the ions' shapes, conformers and spins, with the learned potential OrbMol-v2, 5 runs (3 to 20 atoms): 16 to 198 s each on 4 vCPUs (AMD EPYC, Intel Xeon).", "ωB97X-D3(BJ) relaxations of a cation, with its vibrations, and its single points in four functionals and with spin–orbit coupling, in PySCF, 3 runs (17 to 20 atoms): 879 to 2,166 s each on 8 vCPUs (AMD EPYC).", "ωB97X-D3(BJ) relaxations of an anion, with its vibrations, and its single points in four functionals and with spin–orbit coupling, in PySCF, 2 runs (17 to 20 atoms): 2,031 to 2,245 s each on 8 vCPUs (AMD EPYC).", "ωB97X-D3(BJ) relaxations of a neutral species, with its vibrations, and its single points in four functionals and with spin–orbit coupling, and its ions at that structure, its Hartree–Fock orbitals and its dipole in small fields, in PySCF, 3 runs (3 to 10 atoms): 36 to 827 s each on 4 vCPUs (AMD EPYC).", "ωB97X-D3(BJ) relaxations of a cation, with its vibrations, and its single points in four functionals and with spin–orbit coupling, in PySCF, 3 runs (3 to 10 atoms): 22 to 570 s each on 4 vCPUs (AMD EPYC).", "ωB97X-D3(BJ) relaxations of an anion, with its vibrations, and its single points in four functionals and with spin–orbit coupling, in PySCF, 3 runs (3 to 10 atoms): 26 to 1,428 s each on 4 vCPUs (AMD EPYC)."]}